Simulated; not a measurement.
{"formula": "Ce2TcNi3Si4", "space_group": "P-4m2", "property": "relaxed structure and formation energy", "method": {"name": "r²SCAN", "program": "dft", "known_error": "On alloys and other crystals with few anions or none in our tests, it missed measured formation enthalpies by 0.05 eV per atom and volumes by 1.5% on average. Its competing phases and elements may have used any of our builds. Put on one zero, their energies agreed within 0.13 meV per atom in nine of ten, but about one magnetic run in fifty ended in another state."}, "notes": ["A learned potential took the relaxation's first steps, and DFT finished it. No distortion of lower symmetry was looked for, except any that an order of spins or orbitals brings, so the crystal may be unstable against one.", "The hull is built from a list of measured and predicted phases of these elements, in the same method. Most of those were relaxed by a learned potential and then loosely by DFT, which in a few left the potential's cell as it was.", "In our tests the cohesive energies of 22 transition metals missed by 0.4 eV per atom on average, and a compound carries its elements' errors in proportion.", "The density takes Tc's mass number as 98.", "The states at the Fermi level are averaged over about 0.1 eV.", "A label such as Ni1 counts that element's sites, in the structure's order.", "Our list of phases has no other structure of this formula, so none was compared.", "r²SCAN leaves the 4f electron of trivalent Ce at the Fermi level, which can make an insulator a metal. A partly filled 4f shell has several states in r²SCAN, and a calculation can end in one that is up to 0.1 eV per atom above the lowest.", "Technetium has no stable isotope, so this crystal is radioactive.", "r²SCAN can give a metal moments that are too large, or that the real one lacks, and can choose the wrong order.", "The moment on Ce is the spin alone, without the orbital moment, which opposes the spin and is usually larger."], "caution": "Some of these results are doubtful; see the notes after them.", "values": {"formation_energy_eV_per_atom": -0.796, "energy_above_hull_meV_per_atom": 0, "cohesive_energy_eV_per_atom": 5.48, "band_gap_eV": 0.0, "states_at_fermi_level_per_eV_per_atom": 0.5, "unenhanced_sommerfeld_coefficient_mJ_per_K2_per_mol_of_atoms": 1.18, "density_g_per_cm3": 7.02, "volume_Å3_per_atom": 15.77, "magnetic_order": "ferromagnetic", "kind_of_order_is_decided_in_this_method": false, "net_moment_μB_per_formula_unit": 1.61, "dimensions_of_bonding": 3, "is_polar": false, "nearest_neighbours_Å": {"Ni–Si": 2.33, "Tc–Si": 2.39, "Ce–Si": 3.09}, "neighbours": {"Ce": "8 Si (4 at 3.09 and 4 at 3.11 Å), 6 Ni (4 at 3.11 and 2 at 3.18 Å) and 2 Tc at 3.18 Å [1 more Si at 3.71 Å]", "Tc": "4 Si at 2.39 Å, 4 Ni at 2.87 Å and 4 Ce at 3.18 Å", "Ni1": "4 Si at 2.39 Å, 4 Tc at 2.87 Å and 4 Ce at 3.18 Å", "Ni2": "5 Si (4 at 2.33 and 1 at 2.38 Å) and 4 Ce at 3.11 Å", "Si1 and Si2": "4 Ni at 2.33 Å, 4 Si at 2.87 Å and 4 Ce at 3.09 Å", "Si3": "3 Ni (1 at 2.38 and 2 at 2.39 Å), 2 Tc at 2.39 Å and 4 Ce at 3.11 Å [1 more Ce at 3.71 Å]"}, "shortest_distances_of_other_pairs_Å": {"Ni–Ni": 3.68}, "lowest_mixture_of_other_formulas": [{"formula": "CeNi2Si2", "space_group": "P4/nmm", "share_of_atoms": 0.75, "formation_energy_eV_per_atom": -0.823, "structure_is_by_analogy": true}, {"formula": "Ce2Tc3Si4", "space_group": "P2_1/c", "share_of_atoms": 0.18, "formation_energy_eV_per_atom": -0.711, "structure_is_by_analogy": true}, {"formula": "CeTc4Si2", "space_group": "Cmmm", "share_of_atoms": 0.07, "formation_energy_eV_per_atom": -0.563, "structure_is_by_analogy": true}], "energy_above_that_mixture_meV_per_atom": -11}, "structure": {"cell": {"a": 4.058, "c": 9.574}, "sites": [["Ce", "2g", 0, 0.5, 0.2562], ["Tc", "1a", 0, 0, 0], ["Ni", "1b", 0.5, 0.5, 0], ["Ni", "2g", 0, 0.5, 0.6199], ["Si", "1c", 0.5, 0.5, 0.5], ["Si", "1d", 0, 0, 0.5], ["Si", "2g", 0, 0.5, 0.8685]], "relaxed_in": "r²SCAN", "before_relaxation": {"source": "a calculated one from the Alexandria database", "space_group": "P-4m2", "cell": {"a": 4.071, "c": 9.574}, "sites": [["Ce", "2g", 0, 0.5, 0.2545], ["Tc", "1a", 0, 0, 0], ["Ni", "1b", 0.5, 0.5, 0], ["Ni", "2g", 0, 0.5, 0.6199], ["Si", "1c", 0.5, 0.5, 0.5], ["Si", "1d", 0, 0, 0.5], ["Si", "2g", 0, 0.5, 0.8663]]}}, "notes_on_the_results": {"notes": ["The formation energy is relative to fcc Ce, hcp Tc, ferromagnetic fcc Ni and diamond Si.", "The CeNi₂Si₂ in the mixture lies 16 meV per atom below a measured form, which is in space group I4/mmm (COD 1526699).", "The magnetic order is undecided, since the lowest states are too close to rank with confidence."]}, "run_times": {"relaxation_and_ground_state": ["The learned potential PET-OMat, first guess at the structure, which DFT may not use (10 atoms): 9 s on 4 vCPUs (AMD EPYC).", "r²SCAN single point, 6 runs (10 atoms): from 12 s (294 k-points, light settings) to 36 s (294 k-points, spin-polarised, light settings) on 4 vCPUs (Intel Xeon), summing to 2.4 min.", "r²SCAN single point, 10 runs (spin-polarised): from 25 s to 1.8 min (both of those: 40 atoms, 72 k-points, light settings) on 16 vCPUs, summing to 8.2 min.", "r²SCAN relaxation, 2 runs (spin-polarised, 5 steps): 36 s (10 atoms, 256 k-points) and 2.4 min (20 atoms, 288 k-points) on 16 vCPUs (Intel Xeon).", "r²SCAN single point with band energies (10 atoms, 576 k-points, bands at 148 k-points, spin-polarised): 16 s on 16 vCPUs (AMD EPYC).", "Together these used 3.2 vCPU-hours."]}}